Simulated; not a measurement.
{"formula": "VBO4", "space_group": "P-1", "property": "spin–orbit splittings at the band edges", "method": {"name": "r²SCAN with spin–orbit coupling", "program": "dft", "known_error": "In our tests on 11 semiconductors with no atom heavier than tellurium, r²SCAN's split-off energies were typically 5% under the measured ones (in Carrier and Wei, arXiv:cond-mat/0403409), while its gaps are usually too narrow, and its spin splittings have had only one test against measurement (Sakano et al., arXiv:1205.3005)."}, "notes": ["The bands, and so the gap, were made self-consistent with spin–orbit coupling, with no atom moved.", "The crystal has an inversion, which with time reversal keeps every level twofold, so no band's spins are split.", "Coordinates of k are in the reciprocal axes of the conventional cell.", "The remaining notes are on the crystal's structure and ground state.", "In our tests on thirteen oxides of pentavalent V, the gap in r²SCAN was from 13% narrower than the measured one to 30% wider, and more often wider."], "values": {"r²SCAN_gap_without_the_coupling_eV": 2.97, "r²SCAN_gap_with_the_coupling_eV": 2.97, "valence_top_at": "Γ", "conduction_bottom_at": "zone-boundary point k = (0, 0.5, −0.5)", "valence_spin_splitting_meV": 0, "valence_spin_splitting_coefficient_α_eV_Å": 0, "conduction_spin_splitting_meV": 0, "conduction_spin_splitting_coefficient_α_eV_Å": 0}, "structure": {"cell": {"a": 7.872, "b": 7.894, "c": 8.219, "alpha": 106.56, "beta": 116.89, "gamma": 93.32}, "sites": [["V", "2i", -0.0034, 0.3497, 0.2343], ["V", "2i", 0.3087, 0.1876, 0.9009], ["V", "2i", 0.4314, 0.7805, 0.5337], ["B", "2i", 0.0041, 0.7424, 0.4332], ["B", "2i", 0.3165, 0.9262, 0.1031], ["B", "2i", 0.3927, 0.4595, 0.2462], ["O", "2i", -0.0088, 0.2354, 0.3808], ["O", "2i", 0.0614, 0.4512, 0.6879], ["O", "2i", 0.1317, 0.1604, 0.6702], ["O", "2i", 0.1594, 0.7671, 0.0117], ["O", "2i", 0.2003, 0.8115, 0.4696], ["O", "2i", 0.2238, 0.4027, 0.2663], ["O", "2i", 0.2391, 0.0522, 0.9975], ["O", "2i", 0.344, 0.4076, 0.0447], ["O", "2i", 0.387, 0.0221, 0.3112], ["O", "2i", 0.4676, 0.6535, 0.3469], ["O", "2i", 0.4587, 0.6436, 0.6649], ["O", "2i", 0.4808, 0.867, 0.0823]], "relaxed_in": "r²SCAN", "starting_structure": "a calculated one from the Alexandria database"}, "ground_state": {"method": "r²SCAN", "program": "dft", "energy_above_hull_meV_per_atom": 47, "magnetic_order": "none"}, "notes_on_the_results": {"notes": ["Without the coupling, neither edge is a threefold level that lies clear of the other bands, so no split-off energy is given.", "The remaining notes are on the crystal's structure and ground state.", "Another structure of this formula, one from the Materials Project in space group I-4, lies 30 meV per atom below the crystal."]}, "run_times": {"this_property": ["r²SCAN+SOC single point with band energies (36 atoms, 3×3×3 k-mesh, with a search for the band edges over many further k-points): 45 s on 16 vCPUs (Intel Xeon)."]}}